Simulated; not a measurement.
{"material": "amorphous Si₀.₈Zr₀.₂O₂ on Si", "family": "amorphous insulators on silicon, germanium and other cubic channels", "design": {"channel": "Si", "host": "Si", "guest": "Zr", "share": 0.2, "nitrogen": 0}, "what": "one cell of amorphous Si₀.₈Zr₀.₂O₂", "formula": "Zr7O70Si28", "method": "Quenched from the melt with the learned potential PET-MAD, which also gave the vibrations, and relaxed with its cell in r²SCAN (our DFT code). The gap with vibrations is from one snapshot, so its difference from the gap at rest is noisy. A gap is at Γ. It passes over one filled level for every 20 anions, and up to as many empty ones that are spread over fewer than ten atoms. The optical permittivity is from r²SCAN in VASP.", "check_against_measurements": {"summary": "This method failed its check, against internal photoemission from one group on 12 channels and photoemission from seven groups on silicon. Between channels, a change in the insulator's conduction edge over the channel's valence edge was 0.68 eV off (root mean square), where 0.5 was allowed and predicting no change gives 0.70. A change of insulator was 0.69 eV off for electrons, against 0.64, and 0.87 for holes, against 0.92. Without silica, both were about twice as far off as predicting no change. Against internal photoemission, the conduction edges of insulators other than silica lay 0.5 eV too low on silicon, on average, and 0.5 eV too high on germanium. Barriers for holes were 0.7 eV too high on average, and Al₂O₃'s and HfO₂'s on silicon 0.9 to 2.3 eV too high. Nine of the alloy channels weren't compared, SiGe among them. The channel's gap, which the barrier for electrons subtracts, is unchecked, as are the density, the permittivity and the bonds.", "properties": {}}, "caveats": ["By our own rule, a cell is partly crystallised if its cations' strongest Bragg peak is over half a perfect crystal's. Glassy ones have 0.15 to 0.4 of it, and some lie between.", "The hybrid's gaps of these glasses can miss those of real films by about 2 eV either way. Silica's is 9.9 eV against a measured 8.9 (Afanas'ev and Stesmans, 2000)."], "quench_ps": 13.8, "partly_crystallised": false, "density_g_cm3": 2.665, "optical_permittivity_zz": 2.448, "gap_ev": {"r2scan": 5.248, "hse06": 6.391, "dielectric_dependent_pbe0": 8.959, "dielectric_dependent_pbe0_with_vibrations": 9.114}, "cations": {"Si": {"anions_around": 4.0, "median_bond_angstrom": 1.619}, "Zr": {"anions_around": 5.0, "median_bond_angstrom": 2.015}}, "largest_force_left_ev_angstrom": 0.02, "structure_from_learned_potential": {"lattice_angstrom": [[11.638, 0.0, 0.0], [0.0, 11.638, 0.0], [0.0, 0.0, 11.638]], "sites_fractional": [["O", 0.008, 0.4287, 0.5279], ["Si", 0.3045, 0.5891, 0.4054], ["Si", 0.1226, 0.9158, 0.9383], ["O", 0.5963, 0.0899, 0.2907], ["Si", 0.2885, 0.0784, 0.8307], ["Si", 0.0034, 0.6101, 0.218], ["O", 0.9303, 0.914, 0.2399], ["O", 0.969, 0.8287, 0.6328], ["O", 0.8919, 0.691, 0.2361], ["O", 0.7013, 0.1775, 0.4637], ["O", 0.5695, 0.4095, 0.2637], ["O", 0.6124, 0.5064, 0.5598], ["O", 0.8589, 0.1804, 0.2861], ["Zr", 0.8179, 0.1649, 0.7627], ["O", 0.1085, 0.323, 0.3499], ["Zr", 0.0317, 0.116, 0.3741], ["Si", 0.7954, 0.7553, 0.9377], ["Si", 0.2541, 0.6719, 0.176], ["Si", 0.6277, 0.7694, 0.3626], ["Si", 0.1857, 0.1799, 0.6132], ["O", 0.6556, 0.1267, 0.7855], ["O", 0.2747, 0.7169, 0.4442], ["O", 0.5239, 0.5881, 0.8325], ["O", 0.3223, 0.7917, 0.1857], ["O", 0.6007, 0.977, 0.4991], ["Si", 0.5453, 0.6567, 0.9537], ["Si", 0.3036, 0.7088, 0.942], ["O", 0.1989, 0.0289, 0.9243], ["O", 0.5832, 0.8779, 0.7017], ["Zr", 0.6475, 0.4857, 0.3912], ["O", 0.3999, 0.4903, 0.6746], ["O", 0.2692, 0.6223, 0.0472], ["O", 0.4696, 0.1416, 0.4775], ["O", 0.9202, 0.1982, 0.89], ["O", 0.1175, 0.6881, 0.2002], ["Si", 0.9163, 0.9362, 0.1022], ["O", 0.3297, 0.9219, 0.3645], ["Si", 0.5906, 0.0948, 0.4278], ["Si", 0.5393, 0.8727, 0.5714], ["O", 0.7598, 0.4593, 0.0696], ["O", 0.8773, 0.0149, 0.7186], ["O", 0.1223, 0.3007, 0.9554], ["O", 0.6554, 0.6383, 0.3258], ["Si", 0.8336, 0.1891, 0.1419], ["Si", 0.9662, 0.3125, 0.5902], ["O", 0.4371, 0.7478, 0.9645], ["O", 0.4184, 0.9989, 0.1691], ["O", 0.4779, 0.27, 0.0684], ["O", 0.0452, 0.9314, 0.0523], ["Si", 0.3968, 0.536, 0.8056], ["O", 0.9767, 0.7755, 0.418], ["O", 0.0217, 0.5313, 0.3301], ["O", 0.2173, 0.0889, 0.7109], ["O", 0.5462, 0.5576, 0.0506], ["O", 0.8277, 0.8146, 0.8155], ["Si", 0.4773, 0.4813, 0.5623], ["O", 0.1637, 0.8815, 0.5237], ["Si", 0.8041, 0.2455, 0.4017], ["Si", 0.8846, 0.8046, 0.3164], ["O", 0.3247, 0.2564, 0.3541], ["O", 0.43, 0.5612, 0.4565], ["O", 0.9303, 0.4189, 0.9249], ["Si", 0.2923, 0.8505, 0.4782], ["O", 0.248, 0.3244, 0.1572], ["O", 0.1497, 0.1359, 0.2526], ["O", 0.2978, 0.2568, 0.5838], ["O", 0.8542, 0.3062, 0.6682], ["O", 0.9768, 0.5307, 0.1091], ["O", 0.037, 0.8973, 0.8323], ["O", 0.937, 0.2705, 0.0969], ["Si", 0.0247, 0.8675, 0.5121], ["Zr", 0.6001, 0.4008, 0.1022], ["Si", 0.0879, 0.447, 0.4148], ["O", 0.5936, 0.0164, 0.9992], ["O", 0.3338, 0.1974, 0.8808], ["O", 0.783, 0.379, 0.3851], ["O", 0.1486, 0.1244, 0.4927], ["O", 0.9718, 0.985, 0.4607], ["O", 0.3058, 0.5797, 0.267], ["O", 0.4743, 0.3563, 0.5], ["O", 0.2105, 0.8094, 0.943], ["O", 0.7531, 0.833, 0.3511], ["O", 0.8551, 0.0604, 0.0936], ["Si", 0.213, 0.2596, 0.2712], ["Si", 0.387, 0.2512, 0.477], ["Si", 0.9266, 0.8891, 0.75], ["Zr", 0.5653, 0.9909, 0.8327], ["O", 0.3611, 0.4388, 0.8963], ["O", 0.7026, 0.2292, 0.1201], ["O", 0.3971, 0.8705, 0.5685], ["O", 0.0749, 0.2554, 0.655], ["O", 0.4002, 0.9996, 0.8123], ["O", 0.5851, 0.764, 0.496], ["Si", 0.8755, 0.5101, 0.0147], ["Si", 0.9855, 0.2963, 0.9653], ["O", 0.9246, 0.2276, 0.479], ["O", 0.8552, 0.6316, 0.9489], ["Si", 0.4023, 0.8879, 0.2486], ["O", 0.6572, 0.7403, 0.9452], ["Zr", 0.292, 0.3169, 0.9897], ["Zr", 0.5421, 0.1131, 0.126], ["O", 0.2108, 0.4984, 0.4545], ["O", 0.5268, 0.8288, 0.2848], ["O", 0.3025, 0.6393, 0.8209], ["O", 0.8364, 0.8423, 0.0391]]}, "structure_after_r2scan": {"lattice_angstrom": [[11.228, -0.01, 0.054], [-0.01, 11.933, 0.181], [0.054, 0.181, 11.838]], "sites_fractional": [["O", 0.0046, 0.4268, 0.5301], ["Si", 0.3115, 0.5921, 0.4075], ["Si", 0.1202, 0.9061, 0.9253], ["O", 0.5942, 0.088, 0.2847], ["Si", 0.2977, 0.0767, 0.8415], ["Si", 0.998, 0.6083, 0.2235], ["O", 0.9324, 0.8987, 0.2287], ["O", 0.9447, 0.8448, 0.6223], ["O", 0.8813, 0.685, 0.2397], ["O", 0.6995, 0.1771, 0.4537], ["O", 0.5707, 0.4126, 0.2655], ["O", 0.6258, 0.5107, 0.5607], ["O", 0.867, 0.183, 0.2855], ["Zr", 0.8121, 0.1696, 0.7642], ["O", 0.1113, 0.3323, 0.3548], ["Zr", 0.0466, 0.1246, 0.3815], ["Si", 0.7971, 0.7543, 0.9414], ["Si", 0.2533, 0.675, 0.1776], ["Si", 0.6193, 0.7684, 0.3643], ["Si", 0.1902, 0.1866, 0.6198], ["O", 0.6465, 0.1255, 0.7858], ["O", 0.2916, 0.7145, 0.4538], ["O", 0.5243, 0.5808, 0.8322], ["O", 0.3161, 0.7961, 0.1767], ["O", 0.5984, 0.9808, 0.4918], ["Si", 0.5424, 0.6451, 0.9511], ["Si", 0.295, 0.6959, 0.9413], ["O", 0.2009, 0.0156, 0.9227], ["O", 0.5885, 0.8836, 0.6949], ["Zr", 0.6476, 0.4872, 0.3914], ["O", 0.4014, 0.4932, 0.6734], ["O", 0.2627, 0.6201, 0.0544], ["O", 0.4638, 0.1473, 0.4665], ["O", 0.9079, 0.2141, 0.8907], ["O", 0.1135, 0.6885, 0.2086], ["Si", 0.9083, 0.9315, 0.0979], ["O", 0.3149, 0.9156, 0.3589], ["Si", 0.5876, 0.0955, 0.419], ["Si", 0.5396, 0.8785, 0.5683], ["O", 0.7627, 0.4611, 0.0672], ["O", 0.8723, 0.0209, 0.73], ["O", 0.1285, 0.2884, 0.9505], ["O", 0.6468, 0.6403, 0.3316], ["Si", 0.8388, 0.1849, 0.1442], ["Si", 0.9607, 0.3106, 0.5876], ["O", 0.4326, 0.7355, 0.9575], ["O", 0.4134, 0.9983, 0.168], ["O", 0.4769, 0.2694, 0.077], ["O", 0.0329, 0.9211, 0.032], ["Si", 0.3948, 0.5271, 0.8051], ["O", 0.9672, 0.7756, 0.4173], ["O", 0.0119, 0.5314, 0.3361], ["O", 0.2314, 0.1116, 0.725], ["O", 0.5388, 0.5478, 0.0484], ["O", 0.8281, 0.8186, 0.8213], ["Si", 0.4878, 0.4795, 0.5673], ["O", 0.1565, 0.8694, 0.5245], ["Si", 0.8067, 0.2466, 0.3958], ["Si", 0.8794, 0.7993, 0.3107], ["O", 0.3379, 0.2932, 0.3547], ["O", 0.4385, 0.5477, 0.4537], ["O", 0.9455, 0.4267, 0.933], ["Si", 0.29, 0.8473, 0.4775], ["O", 0.2462, 0.3421, 0.156], ["O", 0.172, 0.1537, 0.2656], ["O", 0.2976, 0.2689, 0.578], ["O", 0.8415, 0.3042, 0.6608], ["O", 0.9809, 0.5303, 0.1178], ["O", 0.0467, 0.8955, 0.8105], ["O", 0.9439, 0.2656, 0.0955], ["Si", 0.014, 0.8689, 0.5039], ["Zr", 0.601, 0.3979, 0.1076], ["Si", 0.0857, 0.451, 0.4182], ["O", 0.5966, 0.0167, 0.9972], ["O", 0.3509, 0.1772, 0.9111], ["O", 0.7857, 0.3775, 0.3806], ["O", 0.154, 0.1204, 0.5089], ["O", 0.9766, 0.9855, 0.4405], ["O", 0.314, 0.5918, 0.2714], ["O", 0.4939, 0.3545, 0.5129], ["O", 0.2019, 0.7962, 0.9352], ["O", 0.7457, 0.8336, 0.3448], ["O", 0.8562, 0.0583, 0.0997], ["Si", 0.2225, 0.2813, 0.2747], ["Si", 0.3949, 0.2636, 0.4763], ["Si", 0.9219, 0.8943, 0.7455], ["Zr", 0.5742, 0.9813, 0.8336], ["O", 0.3648, 0.4219, 0.8876], ["O", 0.7045, 0.2275, 0.1214], ["O", 0.3928, 0.8799, 0.5659], ["O", 0.0698, 0.254, 0.6563], ["O", 0.4054, 0.9935, 0.812], ["O", 0.5801, 0.7695, 0.497], ["Si", 0.8845, 0.5141, 0.0182], ["Si", 0.9872, 0.2986, 0.9652], ["O", 0.9268, 0.2281, 0.4785], ["O", 0.8688, 0.638, 0.9565], ["Si", 0.3929, 0.8874, 0.2454], ["O", 0.6564, 0.7279, 0.9426], ["Zr", 0.2997, 0.3088, 0.9953], ["Zr", 0.5412, 0.1093, 0.1214], ["O", 0.2093, 0.5069, 0.4552], ["O", 0.5168, 0.8262, 0.2861], ["O", 0.2926, 0.6214, 0.8284], ["O", 0.8181, 0.8443, 0.04]]}, "run_times": ["r²SCAN and HSE06 on the channel's crystal in our DFT code (8 atoms): 26 s on 16 vCPUs (Intel Xeon).", "melt, quench and vibrations of the glass with PET-MAD, 6 runs (105 atoms): 2,096 to 2,919 s each on 4 vCPUs (AMD EPYC).", "r²SCAN relaxation of the glass in our DFT code, 6 runs (105 atoms): 147 to 298 s each on 16 vCPUs (AMD EPYC, Intel Xeon).", "levels of the glass in our DFT code, once with HSE06 and twice with dielectric-dependent PBE0, 6 runs (105 atoms): 172 to 448 s each on 16 vCPUs (AMD EPYC, Intel Xeon).", "melt and quench of the insulator on the channel with PET-MAD, 10 runs (224 atoms): 577 to 1,143 s each on 16 vCPUs (AMD EPYC, Intel Xeon).", "r²SCAN relaxation of the stack in our DFT code, 10 runs (224 atoms): 92 to 252 s each on 16 vCPUs (AMD EPYC, Intel Xeon)."]}